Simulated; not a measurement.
{"series": "Lone atoms going under CoSi(100)", "what_changes": "the guest", "about": "These values are gathered from the members' own records, and the series may have further members that aren't given here. A pair of members is compared in the methods that have both. The methods disagree on it if two put it in opposite orders, each by more than any stated margin, and it's otherwise too close to tell if one is within that margin. Signs are counted likewise. A percentage is null where the mean size is within the margin. Agreement between methods doesn't show that they're right.", "quantities": [{"quantity": "the shallow state's energy over that on the face, in eV", "methods_and_checks": ["Plane-wave PAW DFT in VASP 6.6.1, with its usual datasets at 450 eV. rev-vdW-DF2 made the structures, from the proposals of the learned potential PET-MAD. RPBE, BEEF-vdW and r²SCAN+rVV10 are single points on those, with all lengths scaled to each one's own lattice. The face is an ideal one, in a small cell with no other defect, and energies are electronic unless they say otherwise. The shallow zone is the first 2 to 3 Å under the face, and the deep one the next as many. The values are for one atom going under, while any others stay on the face. Our check against measurements, mostly quoted ones, had only lone atoms in pure metals, with no halogen and only two on a lattice site. It added the interstitials' zero-point energies. For the deepest H's energy against the enthalpy of solution in the bulk, in 14 cases (H), rev-vdW-DF2 was off by a mean 0.11 eV (24% of their mean size), and by 21% in the changes between them, which met our mark. The first figure is 42% in RPBE, 52% in BEEF-vdW and 23% in r²SCAN+rVV10. For the face's state against the deepest, beside the enthalpy of segregation, in 15 cases (C, S, Si and H), rev-vdW-DF2 was off by a mean 0.29 eV (23% of their mean size), and by 56% in the changes between them, which missed our mark. The first figure is 25% in RPBE, 25% in BEEF-vdW and 30% in r²SCAN+rVV10. Those on a lattice site were off by 0.70 eV (50%) and 0.75 eV (79%), against measurements that we had marked beforehand as weak. For the barriers against measured ones, most of which are of diffusion in the bulk and were set beside the inner hop's, in 15 cases (C, H, N and O), rev-vdW-DF2 was off by a mean 0.24 eV (18% of their mean size), and by 34% in the changes between them, which missed our mark. The first figure is 17% in RPBE, 19% in BEEF-vdW and 19% in r²SCAN+rVV10."], "members": [{"member": "H", "note": "The clean slab may be a magnet, as its test with spin gave no usable energy.", "rev-vdW-DF2": 0.84, "RPBE": 0.85, "BEEF-vdW": 0.91, "r²SCAN+rVV10": 0.95}, {"member": "B", "note": "The clean slab may be a magnet, as its test with spin gave no usable energy. The state on the face may be a magnet, as its test with spin gave no usable energy. The shallow state has one of the film's atoms 1.3 Å off its site, so its energy includes that rearrangement. The shallow state isn't the lowest that was found. A structure with one of the film's atoms moved by over 1.5 Å lies 0.91 eV lower, in rev-vdW-DF2 on the structures' mesh, and such structures weren't sought for themselves. The deep state isn't the lowest that was found. A structure with one of the film's atoms moved by over 1.5 Å lies 0.26 eV lower, in rev-vdW-DF2 on the structures' mesh, and such structures weren't sought for themselves.", "rev-vdW-DF2": 0.4, "RPBE": 0.32, "BEEF-vdW": 0.32, "r²SCAN+rVV10": 0.54}, {"member": "N", "note": "The clean slab may be a magnet, as its test with spin gave no usable energy. The top before the deep state may be too high, as another route couldn't be settled in DFT. The search hadn't ended after 117 DFT calculations.", "rev-vdW-DF2": 1.48, "RPBE": 1.71, "BEEF-vdW": 1.76, "r²SCAN+rVV10": 1.75}, {"member": "O", "note": "The clean slab may be a magnet, as its test with spin gave no usable energy. The top before the deep state may be too high, as another route couldn't be settled in DFT. Its proposed saddle didn't converge.", "rev-vdW-DF2": 2.68, "RPBE": 2.93, "BEEF-vdW": 2.9, "r²SCAN+rVV10": 2.94}, {"member": "F", "note": "The clean slab may be a magnet, as its test with spin gave no usable energy.", "rev-vdW-DF2": 4.94, "RPBE": 5.28, "BEEF-vdW": 5.26, "r²SCAN+rVV10": 5.35}], "agreement": {"margin": 0.05, "all methods": {"on_each_member's_sign": {"agree": 5, "disagree": 0}, "on_each_pair's_order": {"agree": 10, "disagree": 0}}, "RPBE against rev-vdW-DF2": {"on_each_member's_sign": {"agree": 5, "disagree": 0}, "on_each_pair's_order": {"agree": 10, "disagree": 0}, "mean_difference": 0.15, "mean_absolute_difference_as_percent_of_the_mean_size": 8.8, "mean_absolute_difference_in_changes_between_members_as_percent_of_their_mean_size": 9.9}, "BEEF-vdW against rev-vdW-DF2": {"on_each_member's_sign": {"agree": 5, "disagree": 0}, "on_each_pair's_order": {"agree": 10, "disagree": 0}, "mean_difference": 0.162, "mean_absolute_difference_as_percent_of_the_mean_size": 9.4, "mean_absolute_difference_in_changes_between_members_as_percent_of_their_mean_size": 9.2}, "r²SCAN+rVV10 against rev-vdW-DF2": {"on_each_member's_sign": {"agree": 5, "disagree": 0}, "on_each_pair's_order": {"agree": 10, "disagree": 0}, "mean_difference": 0.238, "mean_absolute_difference_as_percent_of_the_mean_size": 11.5, "mean_absolute_difference_in_changes_between_members_as_percent_of_their_mean_size": 6.7}}}, {"quantity": "the deep state's energy over that on the face, in eV", "methods_and_checks": ["Plane-wave PAW DFT in VASP 6.6.1, with its usual datasets at 450 eV. rev-vdW-DF2 made the structures, from the proposals of the learned potential PET-MAD. RPBE, BEEF-vdW and r²SCAN+rVV10 are single points on those, with all lengths scaled to each one's own lattice. The face is an ideal one, in a small cell with no other defect, and energies are electronic unless they say otherwise. The shallow zone is the first 2 to 3 Å under the face, and the deep one the next as many. The values are for one atom going under, while any others stay on the face. Our check against measurements, mostly quoted ones, had only lone atoms in pure metals, with no halogen and only two on a lattice site. It added the interstitials' zero-point energies. For the deepest H's energy against the enthalpy of solution in the bulk, in 14 cases (H), rev-vdW-DF2 was off by a mean 0.11 eV (24% of their mean size), and by 21% in the changes between them, which met our mark. The first figure is 42% in RPBE, 52% in BEEF-vdW and 23% in r²SCAN+rVV10. For the face's state against the deepest, beside the enthalpy of segregation, in 15 cases (C, S, Si and H), rev-vdW-DF2 was off by a mean 0.29 eV (23% of their mean size), and by 56% in the changes between them, which missed our mark. The first figure is 25% in RPBE, 25% in BEEF-vdW and 30% in r²SCAN+rVV10. Those on a lattice site were off by 0.70 eV (50%) and 0.75 eV (79%), against measurements that we had marked beforehand as weak. For the barriers against measured ones, most of which are of diffusion in the bulk and were set beside the inner hop's, in 15 cases (C, H, N and O), rev-vdW-DF2 was off by a mean 0.24 eV (18% of their mean size), and by 34% in the changes between them, which missed our mark. The first figure is 17% in RPBE, 19% in BEEF-vdW and 19% in r²SCAN+rVV10."], "members": [{"member": "H", "note": "The clean slab may be a magnet, as its test with spin gave no usable energy.", "rev-vdW-DF2": 1.0, "RPBE": 0.99, "BEEF-vdW": 1.06, "r²SCAN+rVV10": 1.12}, {"member": "B", "note": "The clean slab may be a magnet, as its test with spin gave no usable energy. The state on the face may be a magnet, as its test with spin gave no usable energy. The shallow state has one of the film's atoms 1.3 Å off its site, so its energy includes that rearrangement. The shallow state isn't the lowest that was found. A structure with one of the film's atoms moved by over 1.5 Å lies 0.91 eV lower, in rev-vdW-DF2 on the structures' mesh, and such structures weren't sought for themselves. The deep state isn't the lowest that was found. A structure with one of the film's atoms moved by over 1.5 Å lies 0.26 eV lower, in rev-vdW-DF2 on the structures' mesh, and such structures weren't sought for themselves.", "rev-vdW-DF2": 1.08, "RPBE": 1.04, "BEEF-vdW": 1.02, "r²SCAN+rVV10": 1.27}, {"member": "C", "note": "The clean slab may be a magnet, as its test with spin gave no usable energy.", "rev-vdW-DF2": 2.1, "RPBE": 2.05, "BEEF-vdW": 2.09, "r²SCAN+rVV10": 2.33}, {"member": "N", "note": "The clean slab may be a magnet, as its test with spin gave no usable energy. The top before the deep state may be too high, as another route couldn't be settled in DFT. The search hadn't ended after 117 DFT calculations.", "rev-vdW-DF2": 2.2, "RPBE": 2.38, "BEEF-vdW": 2.42, "r²SCAN+rVV10": 2.55}, {"member": "O", "note": "The clean slab may be a magnet, as its test with spin gave no usable energy. The top before the deep state may be too high, as another route couldn't be settled in DFT. Its proposed saddle didn't converge.", "rev-vdW-DF2": 3.32, "RPBE": 3.55, "BEEF-vdW": 3.56, "r²SCAN+rVV10": 3.62}, {"member": "F", "note": "The clean slab may be a magnet, as its test with spin gave no usable energy.", "rev-vdW-DF2": 5.6, "RPBE": 5.92, "BEEF-vdW": 5.91, "r²SCAN+rVV10": 6.15}, {"member": "Cl", "note": "The clean slab may be a magnet, as its test with spin gave no usable energy. The deep state isn't the lowest that was found. A structure with one of the film's atoms moved by over 1.5 Å lies 3.93 eV lower, in rev-vdW-DF2 on the structures' mesh, and such structures weren't sought for themselves. The top before the deep state isn't on PET-MAD's lowest route, which gave none in DFT, so it may be too high. The search hadn't ended after 134 DFT calculations.", "rev-vdW-DF2": 9.45, "RPBE": 9.64, "BEEF-vdW": 9.82, "r²SCAN+rVV10": 10.5}], "agreement": {"margin": 0.05, "all methods": {"on_each_member's_sign": {"agree": 7, "disagree": 0}, "on_each_pair's_order": {"agree": 20, "disagree": 0, "too_close_to_tell": 1}}, "RPBE against rev-vdW-DF2": {"on_each_member's_sign": {"agree": 7, "disagree": 0}, "on_each_pair's_order": {"agree": 20, "disagree": 0, "too_close_to_tell": 1}, "mean_difference": 0.117, "mean_absolute_difference_as_percent_of_the_mean_size": 4.1, "mean_absolute_difference_in_changes_between_members_as_percent_of_their_mean_size": 5.2}, "BEEF-vdW against rev-vdW-DF2": {"on_each_member's_sign": {"agree": 7, "disagree": 0}, "on_each_pair's_order": {"agree": 20, "disagree": 0, "too_close_to_tell": 1}, "mean_difference": 0.161, "mean_absolute_difference_as_percent_of_the_mean_size": 5.1, "mean_absolute_difference_in_changes_between_members_as_percent_of_their_mean_size": 5.9}, "r²SCAN+rVV10 against rev-vdW-DF2": {"on_each_member's_sign": {"agree": 7, "disagree": 0}, "on_each_pair's_order": {"agree": 21, "disagree": 0}, "mean_difference": 0.399, "mean_absolute_difference_as_percent_of_the_mean_size": 11.3, "mean_absolute_difference_in_changes_between_members_as_percent_of_their_mean_size": 10.2}}}, {"quantity": "the barrier from the face to the shallow state, in eV", "methods_and_checks": ["Plane-wave PAW DFT in VASP 6.6.1, with its usual datasets at 450 eV. rev-vdW-DF2 made the structures, from the proposals of the learned potential PET-MAD. RPBE, BEEF-vdW and r²SCAN+rVV10 are single points on those, with all lengths scaled to each one's own lattice. The face is an ideal one, in a small cell with no other defect, and energies are electronic unless they say otherwise. The shallow zone is the first 2 to 3 Å under the face, and the deep one the next as many. The values are for one atom going under, while any others stay on the face. Our check against measurements, mostly quoted ones, had only lone atoms in pure metals, with no halogen and only two on a lattice site. It added the interstitials' zero-point energies. For the deepest H's energy against the enthalpy of solution in the bulk, in 14 cases (H), rev-vdW-DF2 was off by a mean 0.11 eV (24% of their mean size), and by 21% in the changes between them, which met our mark. The first figure is 42% in RPBE, 52% in BEEF-vdW and 23% in r²SCAN+rVV10. For the face's state against the deepest, beside the enthalpy of segregation, in 15 cases (C, S, Si and H), rev-vdW-DF2 was off by a mean 0.29 eV (23% of their mean size), and by 56% in the changes between them, which missed our mark. The first figure is 25% in RPBE, 25% in BEEF-vdW and 30% in r²SCAN+rVV10. Those on a lattice site were off by 0.70 eV (50%) and 0.75 eV (79%), against measurements that we had marked beforehand as weak. For the barriers against measured ones, most of which are of diffusion in the bulk and were set beside the inner hop's, in 15 cases (C, H, N and O), rev-vdW-DF2 was off by a mean 0.24 eV (18% of their mean size), and by 34% in the changes between them, which missed our mark. The first figure is 17% in RPBE, 19% in BEEF-vdW and 19% in r²SCAN+rVV10."], "members": [{"member": "H", "note": "The clean slab may be a magnet, as its test with spin gave no usable energy.", "rev-vdW-DF2": 0.98, "RPBE": 0.97, "BEEF-vdW": 1.04, "r²SCAN+rVV10": 1.08}, {"member": "B", "note": "The clean slab may be a magnet, as its test with spin gave no usable energy. The state on the face may be a magnet, as its test with spin gave no usable energy. The shallow state has one of the film's atoms 1.3 Å off its site, so its energy includes that rearrangement. The shallow state isn't the lowest that was found. A structure with one of the film's atoms moved by over 1.5 Å lies 0.91 eV lower, in rev-vdW-DF2 on the structures' mesh, and such structures weren't sought for themselves. The deep state isn't the lowest that was found. A structure with one of the film's atoms moved by over 1.5 Å lies 0.26 eV lower, in rev-vdW-DF2 on the structures' mesh, and such structures weren't sought for themselves.", "rev-vdW-DF2": 0.65, "RPBE": 0.61, "BEEF-vdW": 0.63, "r²SCAN+rVV10": 0.8}, {"member": "N", "note": "The clean slab may be a magnet, as its test with spin gave no usable energy. The top before the deep state may be too high, as another route couldn't be settled in DFT. The search hadn't ended after 117 DFT calculations.", "rev-vdW-DF2": 2.12, "RPBE": 2.22, "BEEF-vdW": 2.3, "r²SCAN+rVV10": 2.49}, {"member": "O", "note": "The clean slab may be a magnet, as its test with spin gave no usable energy. The top before the deep state may be too high, as another route couldn't be settled in DFT. Its proposed saddle didn't converge.", "rev-vdW-DF2": 3.03, "RPBE": 3.2, "BEEF-vdW": 3.21, "r²SCAN+rVV10": 3.32}], "agreement": {"margin": 0.05, "all methods": {"on_each_member's_sign": {"agree": 4, "disagree": 0}, "on_each_pair's_order": {"agree": 6, "disagree": 0}}, "RPBE against rev-vdW-DF2": {"on_each_member's_sign": {"agree": 4, "disagree": 0}, "on_each_pair's_order": {"agree": 6, "disagree": 0}, "mean_difference": 0.055, "mean_absolute_difference_as_percent_of_the_mean_size": 4.7, "mean_absolute_difference_in_changes_between_members_as_percent_of_their_mean_size": 8.9}, "BEEF-vdW against rev-vdW-DF2": {"on_each_member's_sign": {"agree": 4, "disagree": 0}, "on_each_pair's_order": {"agree": 6, "disagree": 0}, "mean_difference": 0.1, "mean_absolute_difference_as_percent_of_the_mean_size": 6.5, "mean_absolute_difference_in_changes_between_members_as_percent_of_their_mean_size": 8.7}, "r²SCAN+rVV10 against rev-vdW-DF2": {"on_each_member's_sign": {"agree": 4, "disagree": 0}, "on_each_pair's_order": {"agree": 6, "disagree": 0}, "mean_difference": 0.228, "mean_absolute_difference_as_percent_of_the_mean_size": 13.4, "mean_absolute_difference_in_changes_between_members_as_percent_of_their_mean_size": 11.5}}}, {"quantity": "the barrier from the shallow state to the deep state, in eV", "methods_and_checks": ["Plane-wave PAW DFT in VASP 6.6.1, with its usual datasets at 450 eV. rev-vdW-DF2 made the structures, from the proposals of the learned potential PET-MAD. RPBE, BEEF-vdW and r²SCAN+rVV10 are single points on those, with all lengths scaled to each one's own lattice. The face is an ideal one, in a small cell with no other defect, and energies are electronic unless they say otherwise. The shallow zone is the first 2 to 3 Å under the face, and the deep one the next as many. The values are for one atom going under, while any others stay on the face. Our check against measurements, mostly quoted ones, had only lone atoms in pure metals, with no halogen and only two on a lattice site. It added the interstitials' zero-point energies. For the deepest H's energy against the enthalpy of solution in the bulk, in 14 cases (H), rev-vdW-DF2 was off by a mean 0.11 eV (24% of their mean size), and by 21% in the changes between them, which met our mark. The first figure is 42% in RPBE, 52% in BEEF-vdW and 23% in r²SCAN+rVV10. For the face's state against the deepest, beside the enthalpy of segregation, in 15 cases (C, S, Si and H), rev-vdW-DF2 was off by a mean 0.29 eV (23% of their mean size), and by 56% in the changes between them, which missed our mark. The first figure is 25% in RPBE, 25% in BEEF-vdW and 30% in r²SCAN+rVV10. Those on a lattice site were off by 0.70 eV (50%) and 0.75 eV (79%), against measurements that we had marked beforehand as weak. For the barriers against measured ones, most of which are of diffusion in the bulk and were set beside the inner hop's, in 15 cases (C, H, N and O), rev-vdW-DF2 was off by a mean 0.24 eV (18% of their mean size), and by 34% in the changes between them, which missed our mark. The first figure is 17% in RPBE, 19% in BEEF-vdW and 19% in r²SCAN+rVV10."], "members": [{"member": "N", "note": "The clean slab may be a magnet, as its test with spin gave no usable energy. The top before the deep state may be too high, as another route couldn't be settled in DFT. The search hadn't ended after 117 DFT calculations.", "rev-vdW-DF2": 1.69, "RPBE": 1.64, "BEEF-vdW": 1.67, "r²SCAN+rVV10": 1.93}, {"member": "O", "note": "The clean slab may be a magnet, as its test with spin gave no usable energy. The top before the deep state may be too high, as another route couldn't be settled in DFT. Its proposed saddle didn't converge.", "rev-vdW-DF2": 1.44, "RPBE": 1.37, "BEEF-vdW": 1.43, "r²SCAN+rVV10": 1.63}], "agreement": {"margin": 0.05, "all methods": {"on_each_member's_sign": {"agree": 2, "disagree": 0}, "on_each_pair's_order": {"agree": 1, "disagree": 0}}, "RPBE against rev-vdW-DF2": {"on_each_member's_sign": {"agree": 2, "disagree": 0}, "on_each_pair's_order": {"agree": 1, "disagree": 0}, "mean_difference": -0.06, "mean_absolute_difference_as_percent_of_the_mean_size": 3.8, "mean_absolute_difference_in_changes_between_members_as_percent_of_their_mean_size": 8.0}, "BEEF-vdW against rev-vdW-DF2": {"on_each_member's_sign": {"agree": 2, "disagree": 0}, "on_each_pair's_order": {"agree": 1, "disagree": 0}, "mean_difference": -0.015, "mean_absolute_difference_as_percent_of_the_mean_size": 1.0, "mean_absolute_difference_in_changes_between_members_as_percent_of_their_mean_size": 4.0}, "r²SCAN+rVV10 against rev-vdW-DF2": {"on_each_member's_sign": {"agree": 2, "disagree": 0}, "on_each_pair's_order": {"agree": 1, "disagree": 0}, "mean_difference": 0.215, "mean_absolute_difference_as_percent_of_the_mean_size": 13.7, "mean_absolute_difference_in_changes_between_members_as_percent_of_their_mean_size": 20.0}}}]}